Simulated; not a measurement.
{"formula": "Fe2Pt4Cu3", "space_group": "C2/m", "property": "electric field gradients and quadrupole couplings", "method": {"name": "r²SCAN", "program": "dft", "known_error": "These runs use the DFT code's usual PAW data, as the ground state did."}, "notes": ["The gradients are for atoms at rest. Vzz is the tensor's principal value of largest size. A coupling is the size of eQVzz/h, for the isotope's tabulated quadrupole moment Q (Stone, IAEA, INDC(NDS)-0833, 2021). A site's number counts its element's sites in the structure's order.", "Spin–orbit coupling is left out, which can move the gradients at and beside Pt. In our tests it moved some heavy elements' by next to nothing, and Bi's in Bi₂Se₃ by over half.", "At Fe, Cu1 and Cu2, a coarser mesh of k-points may change the gradient by up to a quarter, or by 0.04 × 10²¹ V/m² where it is small.", "The gradients are those of the magnetic state, whose order, uneven filling of the orbitals or slight distortion can give a site a gradient or an asymmetry that the structure's symmetry forbids. Where it makes a site's atoms differ, the largest is given. An NQR line leaves out the hyperfine field of that order, which would split it.", "The remaining notes are on the crystal's structure and ground state.", "r²SCAN puts the magnetic metals Cr, Fe and Co too low in energy beside many of their compounds, so one that has been made can seem unstable, most of all where that element is among its competing phases.", "r²SCAN can give a metal moments that are too large, or that the real one lacks, and can choose the wrong order."], "structure": {"cell": {"a": 8.174, "b": 3.862, "c": 7.95, "beta": 104.66}, "sites": [["Fe", "4i", 0.3298, 0, 0.7758], ["Pt", "4i", 0.0091, 0, 0.3328], ["Pt", "4i", 0.3344, 0, 0.1127], ["Cu", "2a", 0, 0, 0], ["Cu", "4i", 0.3368, 0, 0.4513]], "relaxed_in": "r²SCAN", "starting_structure": "a calculated one from the Alexandria database"}, "values": {"sites": {"Fe": {"Vzz_1e21_V_per_m2": 2.59, "asymmetry": 0.64}, "Pt1": {"Vzz_1e21_V_per_m2": -5.11, "asymmetry": 0.67, "Vzz_axis": "at 49° to its shortest bond (to Cu)"}, "Pt2": {"Vzz_1e21_V_per_m2": 9.05, "asymmetry": 0.29, "Vzz_axis": "at 47° to its shortest bond (to Fe)"}, "Cu1": {"Vzz_1e21_V_per_m2": -1.79, "asymmetry": 0.22, "isotope": "63Cu", "quadrupole_coupling_size_MHz": 9.54, "highest_NQR_line_MHz": 4.81}, "Cu2": {"Vzz_1e21_V_per_m2": 1.52, "asymmetry": 0.49, "isotope": "63Cu", "quadrupole_coupling_size_MHz": 8.08, "highest_NQR_line_MHz": 4.2}}}, "ground_state": {"method": "r²SCAN", "program": "dft", "energy_above_hull_meV_per_atom": 43, "magnetic_order": "ferromagnetic"}, "notes_on_the_results": {"notes": ["By Löwdin's projections in the DFT code, Pt1's d orbitals hold 9.13 electrons, and dxy + dx²−y² − (dxz + dyz)/2 − dz² is +0.02, with z along the axis of Vzz; Pt2's d orbitals hold 9.11 electrons, and dxy + dx²−y² − (dxz + dyz)/2 − dz² is −0.06, with z along the axis of Vzz. These counts move charge from anions to cations, so they compare only between sites with like neighbours, and to about 0.03 electron. A positive imbalance makes Vzz more positive, but uneven p orbitals, which aren't counted, often outweigh it.", "The gradient at Pt1 and Pt2 is what is left of large parts that cancel.", "We haven't compared a gradient at Pt1 and Pt2 with measurement, so the known error doesn't cover it."]}, "run_times": {"this_property": ["r²SCAN single point with electric field gradients (9 atoms, 3,456 k-points, spin-polarised): 4.0 min on 16 vCPUs (Intel Xeon).", "r²SCAN single point with electric field gradients on a coarser k-mesh as a check (9 atoms, 1,600 k-points, spin-polarised): 72 s on 16 vCPUs (Intel Xeon).", "r²SCAN single point (9 atoms, 768 k-points, spin-polarised): 73 s on 16 vCPUs (AMD EPYC).", "Together these used 1.7 vCPU-hours."]}}